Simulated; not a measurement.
{"step": "Ta((CH3)3CN)(N(CH3)2)(NH3)* → Ta((CH3)3CN)(N(CH3)2)* + NH3*", "face": "ε-TaN(10-11)", "about": "Part of a network of reactions for the thermal atomic layer deposition of TaN on itself. The slab was cut from the crystal at rev-vdW-DF2's lattice (a = 5.210, c = 2.913 Å), and is 9.2 Å thick, with its lowest 58% of atoms held and N outermost. In rev-vdW-DF2 it had the lowest surface energy of 12 endings with the film's own formula, of 4 low-index faces that aren't polar, each in its smallest cell. In rev-vdW-DF2's tests of this slab with Cl, CO and an adatom, a finer k-mesh than the energies' moved an energy of adsorption by up to 0.02 eV (0.7%), a wider cell (where the site was the same) by 0.006 eV (0.3%), and more held layers by 0.03 eV (1.1%), where the percentages are of those energies' mean size. Vibrations are taken on a rigid slab, so by the reduced mass the stretch of a bond to one of its N, other than H's, can be a quarter or more too low. The film is taken to be this form of the crystal, though it may grow in another, or be amorphous.", "method": "Plane-wave PAW DFT in our DFT code. rev-vdW-DF2 made the structures and vibrations, from starts that learned potentials proposed, and r²SCAN+rVV10, optB88-vdW and RPBE are single points on those structures. optB88-vdW is close kin to rev-vdW-DF2, so their agreement shows little, and RPBE has no dispersion, so it binds large fragments too weakly. A star marks what is adsorbed. Each fragment is alone in its cell on a clean face, where a film that grows is crowded and rough. Energies are electronic, with no zero-point energy unless they say so. The slab is Ta84N84, with its lowest 98 atoms held, in a cell of 1.96 nm² by 27.5 Å, with a dipole correction. Its k-mesh is 2×2 shifted for structures and 2×2 shifted for energies, which are extrapolated from a Gaussian smearing of 0.2 eV. Each energy had a search for lower electronic states. rev-vdW-DF2's also tested for a magnet, and the other methods have spin only where it found one. Wavenumbers are with the slab held still, so by the reduced mass the stretch of a bond to one of its atoms is too low, by up to about half where that atom is much the lighter. Reactants and products are each at their lowest found, and apart, from runs that aren't among those timed here. Atoms count as bonded within 1.22 times the sum of their covalent radii plus 0.1 Å, and hollows of different stacking aren't told apart.", "search": "The learned potential PET-MAD began 18 scans and 40 guesses with the bonds half made, and refined the lowest, which it also tried at 24 other places. Another learned potential climbed from 32 copies of the lowest tops. DFT tried 4 of the lowest paths, and a lower one may exist. Moves between sites and conformers are taken to be faster than the step. One calculator jumped between all these structures, which is the likely cause of any warning on its trajectory's energy.", "known_errors": ["Against 15 barriers of small molecules on Ru, Rh, Ir and NiAl, derived from measurements (three are those of functionals that match molecular beams, one of them RPBE), the mean absolute error was 0.41 eV (46% of the mean size) in rev-vdW-DF2, 0.50 (55%) in r²SCAN+rVV10, 0.35 (39%) in optB88-vdW and 0.16 (18%) in RPBE. On average rev-vdW-DF2 put the 7 from the gas 0.56 eV (77%) too low, the 5 splittings on the surface 0.29 eV (31%) too low and the 3 recombinations 0.28 eV (22%) too high. In rev-vdW-DF2, 29 differences between them of over 0.2 eV (0.87 on average) were 58% off, and 86% had the right sign. So rev-vdW-DF2 missed our pass mark (0.2 eV and 25%, with differences under 50% off and 85% right in sign). RPBE met it. Trends between faces are barely tested. No measured case had a halogen, a precursor or a large ligand, or was on Mo or a silicide.", "In all 26 whole reactions that were checked against tabulated enthalpies (of metal halides, carbonyls and RuO₄), all four methods put the way from the gaseous precursor to the film too far uphill, by a mean 1.6 to 1.9 eV a molecule (47% to 57% of the mean size). Their spread doesn't show this error, and how it's shared among the steps is unknown.", "A random 162 steps were searched again on PET-MAD alone, about three times as hard and from another seed. In rev-vdW-DF2 its top was over 0.1 eV lower (about 14% of a typical barrier) in 24, and that much higher in 11. Only 10 of the lower ones were converged saddles that lead to the products, and those were at most 0.5 eV lower.", "As a test of the program alone, VASP made r²SCAN+rVV10 single points on the same structures for 1099 steps of smaller fragments without spin. Its barriers differed from our DFT code's by a mean 0.004 eV (0.6% of their mean size), and by at most 0.03."], "outcome": "The top is a saddle that was converged on DFT's forces, with a negative curvature along its mode. DFT relaxations from its two sides gave the structures before and after it. Those could stop at 0.05 eV/Å, so either may be a shelf and no true minimum.", "top_above_the_reactants_eV": {"rev-vdW-DF2": 0.8, "r²SCAN+rVV10": 0.86, "optB88-vdW": 0.77, "RPBE": 0.53, "range": "0.33 eV, 45% of their mean size (0.09 eV without RPBE)"}, "reaction_energy_eV": {"rev-vdW-DF2": -0.43, "r²SCAN+rVV10": -0.43, "optB88-vdW": -0.46, "RPBE": -0.56, "range": "0.13 eV, 28% of their mean size (0.03 eV without RPBE)", "signs": "agree"}, "rates": {"about": "By transition-state theory, at kT/h over the highest in free energy of the top and the two sides, with no tunnelling, diffusion or count of equivalent paths. Where two fragments meet, a constant is per site, and is to be multiplied by both coverages. The adsorbate's atoms vibrate harmonically on a rigid slab, with imaginary modes and those under 50 cm⁻¹ raised to that, which understates the entropy of what is loosely bound.", "°C": [200, 300, 400], "forward": {"rev-vdW-DF2_zero_point_change_to_the_top_eV": -0.06, "rev-vdW-DF2_prefactor_over_the_top_at_300_°C_per_s": "5.9e+13", "log10_rate_constant_per_s": {"rev-vdW-DF2": [5.7, 7.2, 8.3], "r²SCAN+rVV10": [5.1, 6.7, 7.9], "optB88-vdW": [6.1, 7.6, 8.6], "RPBE": [8.7, 9.6, 10.3], "range": [3.6, 2.9, 2.4], "range_without_RPBE": [1.0, 0.9, 0.7]}}, "backward": {"rev-vdW-DF2_zero_point_change_to_the_top_eV": -0.07, "rev-vdW-DF2_prefactor_over_the_top_at_300_°C_per_s": "1.5e+13", "log10_rate_constant_per_s": {"rev-vdW-DF2": [0.7, 2.9, 4.5], "r²SCAN+rVV10": [0.0, 2.4, 4.0], "optB88-vdW": [0.7, 2.9, 4.5], "RPBE": [2.2, 4.1, 5.6], "range": [2.2, 1.7, 1.6], "range_without_RPBE": [0.7, 0.5, 0.5]}}}, "in_rev-vdW-DF2": {"apart": {"Ta((CH3)3CN)(N(CH3)2)(NH3)*": "Ta to 1 N and 4 Ta; N to 1 Ta (×2)", "Ta((CH3)3CN)(N(CH3)2)*": "Ta to 1 N and 4 Ta; N to 1 Ta (×2)", "NH3*": "N to 1 Ta"}, "along_the_path": {"before": {"eV_against_the_top_on_the_structures_mesh": -0.8, "parting_Ta1–N25_Å": 2.23, "bonded": "Ta to 1 N and 4 Ta; N to 1 Ta (×2)"}, "top": {"eV_against_the_top_on_the_structures_mesh": 0.0, "parting_Ta1–N25_Å": 3.49, "bonded": "Ta to 1 N and 4 Ta; N to 1 Ta (×2)"}, "after": {"eV_against_the_top_on_the_structures_mesh": -1.14, "parting_Ta1–N25_Å": 4.63, "bonded": "Ta to 1 N and 4 Ta; N to 1 Ta (×3)"}}, "at_the_top": {"bonds_to_the_slab_Å": {"Ta1–N(s)": [2.18], "Ta1–Ta(s)": [2.77, 2.92, 3.04, 3.17], "N15–Ta(s)": [2.01], "N20–Ta(s)": [2.23]}, "own_bonds_Å": {"C2–C6": 1.53, "C6–C7": 1.54, "C6–C11": 1.53, "Ta1–N15": 2.02, "C6–N15": 1.48, "Ta1–N20": 2.2, "C16–N20": 1.48, "N20–C21": 1.49}, "bader_charge_e": -0.3, "bader_charges_e": {"Ta1": 1.26, "C2": 0.01, "C6": 0.36, "C7": -0.05, "C11": 0.02, "N15": -1.32, "C16": 0.31, "N20": -1.19, "C21": 0.27, "N25": -1.08}, "work_function_eV": {"clean": 4.27, "with_it": 3.57}, "d_band_centre_of_the_bonded_atoms_when_clean_eV": 0.9, "largest_move_of_a_slab_atom_Å": 0.23, "wavenumbers_cm-1": "117i 51 61 74 79 82 101 105 119 125 129 154 163 184 208 230 241 253 264 270 284 298 308 312 343 389 404 414 480 485 489 643 761 849 881 891 894 929 959 1001 1010 1013 1066 1088 1125 1169 1196 1199 1202 1320 1345 1368 1379 1404 1417 1417 1418 1430 1432 1436 1439 1448 1450 1457 1564 1578 2821 2876 2892 2915 2930 2933 2941 2948 2987 2996 3005 3015 3018 3020 3024 3291 3437 3495", "structure_Å": "Ta1 0.00 0.00 1.22; C2 -3.80 0.61 2.63; H3 -4.36 1.39 2.09; H4 -3.91 -0.34 2.09; H5 -4.24 0.50 3.64; C6 -2.32 1.01 2.75; C7 -1.56 -0.07 3.55; H8 -1.63 -1.05 3.05; H9 -1.96 -0.20 4.57; H10 -0.49 0.23 3.69; C11 -2.18 2.37 3.44; H12 -2.68 3.15 2.83; H13 -2.65 2.35 4.44; H14 -1.12 2.65 3.54; N15 -1.68 1.09 1.43; C16 0.14 -3.04 2.23; H17 -0.17 -2.81 3.27; H18 0.74 -3.97 2.25; H19 -0.74 -3.22 1.62; N20 0.95 -1.93 1.69; C21 2.10 -1.71 2.61; H22 1.74 -1.49 3.63; H23 2.73 -0.88 2.26; H24 2.72 -2.62 2.66; N25 2.14 2.53 2.31; H26 1.68 3.43 2.10; H27 2.36 2.04 1.44; H28 2.99 2.70 2.85; Ta(s) 0.61 0.96 -1.31; Ta(s) -1.77 -1.46 -0.77; Ta(s) -1.99 1.87 -0.40; Ta(s) 1.49 -1.86 -0.48; N(s) 1.89 0.13 0.16"}}, "notes": ["Whatever has over nine atoms other than H is in a wider cell than the rest. Each energy is taken against its own cell's clean slab."], "run_times": ["a search for a fragment's poses with the learned potential PET-MAD (196 atoms): 1,677 s on 16 vCPUs (Intel Xeon).", "a search for a step's saddles with the learned potential PET-MAD (196 atoms): 2,866 s on 16 vCPUs (AMD EPYC).", "rev-vdW-DF2 search for a saddle and its ends in our DFT code, with the learned potential PET-MAD choosing the steps, 2 runs (196 atoms): 4,339 to 15,947 s each on 16 vCPUs (Intel Xeon).", "rev-vdW-DF2 relaxation of a slab in our DFT code (168 atoms): 202 s on 16 vCPUs (Intel Xeon).", "a run of our DFT code that needed more memory, 2 runs (168 to 196 atoms): 312 to 743 s each on 16 vCPUs (AMD EPYC, Intel Xeon).", "rev-vdW-DF2 single point on a slab in our DFT code, with a search for lower electronic states, 2 runs (168 to 196 atoms): 890 to 958 s each on 32 vCPUs (AMD EPYC).", "r²SCAN+rVV10 single point on a slab in our DFT code, with a search for lower electronic states, 2 runs (168 to 196 atoms): 1,000 to 1,461 s each on 16 vCPUs (Intel Xeon).", "optB88-vdW single point on a slab in our DFT code, with a search for lower electronic states, 2 runs (168 to 196 atoms): 380 to 496 s each on 16 vCPUs (Intel Xeon).", "RPBE single point on a slab in our DFT code, with a search for lower electronic states, 2 runs (168 to 196 atoms): 391 to 431 s each on 16 vCPUs (AMD EPYC, Intel Xeon).", "rev-vdW-DF2 single point on a slab in our DFT code, with a search for lower electronic states (168 atoms): 192 s on 16 vCPUs (AMD EPYC).", "searches for saddles and their ends with a learned potential, and not DFT (196 atoms): 55 s on one shared H100.", "rev-vdW-DF2 force constants of an adsorbate by finite differences in our DFT code, 5 runs (196 atoms): 3,928 to 6,320 s each on 16 vCPUs (AMD EPYC, Intel Xeon)."]}